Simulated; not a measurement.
{"formula": "Ba2YGaTe5", "space_group": "Cmc2_1", "property": "relaxed structure and ground state", "method": {"name": "revPBE+D3", "program": "dft", "in_general": "The crystal is relaxed with density functional theory in a plane-wave PAW code, using revPBE+D3, with spin. That is revPBE, a GGA functional, with the D3(BJ) correction for dispersion forces. DFT starts from a learned potential's guess (PET-MAD or PET-OMat) where that lies near the starting structure, and from the starting structure too where the guess goes far. A few collinear magnetic orders are tried wherever a moment survives, and the relaxation keeps the starting symmetry unless such an order lowers it. All this is at 0 K, for perfectly ordered crystals, without zero-point energy, spin–orbit coupling or a Hubbard U.", "caveats": ["Spin–orbit coupling, which is left out, may narrow or close this gap. In our tests on 257 tellurides, pooled over methods from PBE and r²SCAN to hybrids and G₀W₀, it took 0.2 eV off the gap in the median, and up to 0.6."]}, "values": {"volume_Å3_per_atom": 33.97, "density_g_per_cm3": 5.82, "formation_energy_eV_per_atom": -1.313, "band_gap_eV": 0.37, "least_direct_gap_eV": 0.37, "magnetic_order": "none"}, "structure": {"cell": {"a": 4.434, "b": 19.838, "c": 13.904}, "sites": [["Ba", "4a", 0, 0.1212, 0], ["Ba", "4a", 0, 0.1268, 0.3631], ["Y", "4a", 0, 0.2048, 0.6653], ["Ga", "4a", 0, 0.4414, 0.2585], ["Te", "4a", 0, 0.0435, 0.6473], ["Te", "4a", 0, 0.2966, 0.0185], ["Te", "4a", 0, 0.3109, 0.3209], ["Te", "4a", 0, 0.3546, 0.6805], ["Te", "4a", 0, 0.4975, 0.9239]], "relaxed_in": "revPBE+D3", "starting_structure": "a measured one from the Crystallography Open Database", "before_relaxation": {"space_group": "Cmc2_1", "cell": {"a": 4.441, "b": 20.035, "c": 14.053}, "sites": [["Ba", "4a", 0, 0.1209, 0], ["Ba", "4a", 0, 0.1275, 0.3618], ["Y", "4a", 0, 0.2049, 0.6622], ["Ga", "4a", 0, 0.4413, 0.2583], ["Te", "4a", 0, 0.0449, 0.6501], ["Te", "4a", 0, 0.296, 0.0171], ["Te", "4a", 0, 0.3128, 0.3164], ["Te", "4a", 0, 0.3527, 0.6797], ["Te", "4a", 0, 0.4982, 0.919]]}}, "measured": ["Measured at 153 K: a = 4.441 Å, b = 20.035 Å and c = 14.053 Å (Yin et al., Inorganic Chemistry, 2012; COD 4330899). The relaxed volume is 2.2% smaller. In the measured cell, the relaxed fractional coordinates put every atom within 0.07 Å of its measured place."], "notes_on_the_results": {"notes": ["Relaxed Ba₂YGaTe₅: space group Cmc2_1, 18 atoms in the primitive cell, 33.97 Å³ per atom, 5.82 g/cm³", "Neighbours: Ba1 has 8 Te at 3.38 to 3.86 Å. Ba2 has 7 Te at 3.39 to 3.70 Å [1 more Te at 4.28 Å]. Y has 6 Te at 2.98 to 3.21 Å [YTe₆ octahedron, angles 86 to 95°]. Ga has 4 Te (1 at 2.60, 2 at 2.72 and 1 at 2.73 Å) [GaTe₄ tetrahedron, angles 99 to 117°]. Te1 has 2 Ga at 2.72 Å (109° apart), 1 Y at 3.21 Å and 1 Ba at 3.86 Å. Te2 has 2 Y at 3.01 Å (95° apart) and 3 Ba (2 at 3.45 and 1 at 3.49 Å). Te3 has 1 Ga at 2.73 Å, 2 Y at 3.11 Å and 3 Ba (2 at 3.60 and 1 at 3.70 Å). Te4 has 1 Y at 2.98 Å and 4 Ba (2 at 3.38 and 2 at 3.39 Å). Te5 has 1 Ga at 2.60 Å and 4 Ba (2 at 3.42 and 2 at 3.47 Å). The shortest Y–Ga distance is 3.87 Å.", "Formation energy: −1.313 eV per atom, from bcc Ba (space group Im-3m), hcp Y (space group P6_3/mmc), α-Ga (space group Cmce) and trigonal Te (space group P3_121).", "Magnetism: no moments survive from a start with parallel spins.", "Band gap (revPBE+D3): 0.37 eV, direct, at Γ. Spin–orbit coupling, which is left out, may narrow or close this gap. In our tests on 257 tellurides, pooled over methods from PBE and r²SCAN to hybrids and G₀W₀, it took 0.2 eV off the gap in the median, and up to 0.6."]}, "run_times": {"this_calculation": ["revPBE+D3 single point, 4 runs (18 atoms): from 29 s (20 k-points, light settings) to 1.9 min (80 k-points) on 4 vCPUs (Intel Xeon), summing to 4.4 min.", "revPBE+D3 relaxation (18 atoms, 40 k-points, 7 steps): 36 s on 16 vCPUs (Intel Xeon).", "revPBE+D3 single point with band energies (18 atoms, 80 k-points, bands at 66 k-points): 58 s on 16 vCPUs (Intel Xeon).", "revPBE+D3 single point with band energies (18 atoms, 80 k-points, bands at 16 k-points): 1.7 min on 4 vCPUs (Intel Xeon).", "s-dftd3, D3 dispersion energies at several volumes (18 atoms): 1 s on 4 vCPUs (Intel Xeon).", "Together these used 49 vCPU-minutes."]}}